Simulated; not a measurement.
{"formula": "YSbO4", "space_group": "P-1", "property": "band gap", "method": {"name": "HSE06, without phonons or spin–orbit coupling, but for the values that name the coupling", "program": "dft", "known_error": "In our tests on crystals other than halides to which it gave 4 to 6 eV, HSE06 missed 14 measured band gaps by 0.4 eV on average, nearly always too narrow, and 28 edges of absorption by as much, either way."}, "notes": ["HSE06's band edges were sought on its k-mesh, at points where the ground state's bands lie at or near their edges, and where its own levels pointed to a narrower gap. So a place that symmetry doesn't fix is usually taken from those bands, and is only rough.", "The change that spin–orbit coupling makes to the gap is from HSE06 made self-consistent with it.", "Coordinates of k are in the reciprocal axes of the conventional cell."], "values": {"band_gap_eV": 4.35, "gap_type": "indirect", "valence_top_at": "near k = (0, 0.5, 0.25)", "conduction_bottom_at": "Γ", "least_direct_gap_eV": 4.43, "least_direct_gap_at": "Γ", "band_gap_with_spin_orbit_eV": 4.35, "least_direct_gap_with_spin_orbit_eV": 4.43}, "structure": {"cell": {"a": 5.35, "b": 7.482, "c": 7.589, "alpha": 81.04, "beta": 88.25, "gamma": 89.72}, "sites": [["Y", "2i", 0.2149, 0.3926, 0.3435], ["Y", "2i", 0.2655, 0.8885, 0.3651], ["Sb", "2i", 0.2379, 0.3047, 0.8364], ["Sb", "2i", 0.2749, 0.8072, 0.8364], ["O", "2i", 0.0078, 0.8807, 0.6703], ["O", "2i", 0.0382, 0.3261, 0.6152], ["O", "2i", 0.0876, 0.8082, 0.0641], ["O", "2i", 0.1304, 0.5605, 0.8316], ["O", "2i", 0.3862, 0.0596, 0.8284], ["O", "2i", 0.4028, 0.3044, 0.0668], ["O", "2i", 0.4722, 0.6225, 0.3153], ["O", "2i", 0.4901, 0.8241, 0.613]], "relaxed_in": "r²SCAN", "starting_structure": "a calculated one from the Materials Project"}, "ground_state": {"method": "r²SCAN", "program": "dft", "energy_above_hull_meV_per_atom": 0, "band_gap_eV": 3.32, "band_gap_with_spin_orbit_eV": 3.32, "magnetic_order": "none"}, "run_times": {"this_property": ["HSE06 single point with band energies, 2 runs (24 atoms, bands at 1 k-point): 18 s (16 k-points) and 22 s (12 k-points) on 16 vCPUs (AMD EPYC).", "HSE06+SOC single point with band energies (24 atoms, 12 k-points, bands at 1 k-point): 1.9 min on 32 vCPUs (AMD EPYC).", "Together these used 73 vCPU-minutes."]}}